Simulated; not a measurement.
{"formula": "Ag5AuSn", "space_group": "C2/c", "property": "Mössbauer parameters", "of": {"nucleus": "197Au"}, "method": {"name": "r²SCAN", "program": "dft", "known_error": "Those of linear gold(I) were 11 to 38% too small, and those of square-planar gold(III) up to 1.9 mm/s off, most of all where the measured one is near zero."}, "notes": ["Spin–orbit coupling is left out, which can move the gradients at and beside Au and Sn. In our tests it moved some heavy elements' by next to nothing, and Bi's in Bi₂Se₃ by over half."], "structure": {"cell": {"a": 6.675, "b": 7.847, "c": 10.509, "beta": 107.48}, "sites": [["Ag", "4e", 0, 0.6472, 0.25], ["Ag", "8f", 0.1006, 0.0359, 0.644], ["Ag", "8f", 0.1773, 0.3988, 0.5453], ["Au", "4c", 0.25, 0.25, 0], ["Sn", "4e", 0, 0.285, 0.25]], "relaxed_in": "r²SCAN", "starting_structure": "a calculated one from the Alexandria database"}, "values": {"sites": {"Au": {"isomer_shift_mm_per_s": null, "quadrupole_splitting_mm_per_s": 1.51, "Vzz_1e21_V_per_m2": 13.1, "asymmetry": 0.74, "Vzz_axis": "at 68° to its shortest bond (to Ag)"}}}, "ground_state": {"method": "r²SCAN", "program": "dft", "energy_above_hull_meV_per_atom": 87, "magnetic_order": "none"}, "notes_on_the_results": {"notes": ["The parameters are for atoms at rest. Velocities are for the γ ray of 77.3 keV. The splitting has the sign of eQVzz, for the ground level's tabulated quadrupole moment Q of +547 mb (Stone, IAEA, INDC(NDS)-0833, 2021).", "At Au the isomer shift comes out as +1.57 mm/s.", "By Löwdin's projections in the DFT code, Au's d orbitals hold 9.81 electrons, and dxy + dx²−y² − (dxz + dyz)/2 − dz² is −0.01, with z along the axis of Vzz. These counts move charge from anions to cations, so they compare only between sites with like neighbours, and to about 0.03 electron. A positive imbalance makes Vzz more positive, but uneven p orbitals, which aren't counted, often outweigh it.", "The isomer shift is against a source in Pt, from the density at the nucleus by a straight line that is fitted to the measured shifts of 12 sites. It misses those by nearly a fifth of their range, so the shift isn't given as a value."]}, "run_times": {"this_property": ["r²SCAN single point with electric field gradients (14 atoms, 768 k-points): 79 s on 16 vCPUs (Intel Xeon).", "r²SCAN single point with electric field gradients on a coarser k-mesh as a check (14 atoms, 384 k-points): 3.3 min on 4 vCPUs (Intel Xeon).", "r²SCAN single point (14 atoms, 384 k-points): 69 s on 16 vCPUs (Intel Xeon).", "Together these used 53 vCPU-minutes."]}}